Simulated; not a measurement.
{"formula": "BaBiCr2O8", "space_group": "C2/m", "property": "magnetic ground state among collinear orders", "method": {"name": "r²SCAN+U (U = 1 eV on Cr)", "program": "dft", "known_error": "On oxides and halides with a U in our tests, it told rightly whether a magnet has a net moment or is an antiferromagnet in 158 of 184, missed measured ordered moments by 0.3 μB on average, and gave an order to 10 of 11 that really have none. Its competing phases and elements may have used any of our builds. Put on one zero, their energies agreed within 0.13 meV per atom in nine of ten, but about one magnetic run in fifty ended in another state."}, "notes": ["The moments are spins alone, and a site's is that within a sphere whose radius is about 0.4 of its atom's shortest bond.", "The values with spin–orbit coupling rest on a further run, with no atom moved and the spins started along c. All the others leave it out.", "The polarisation is averaged over about 0.1 eV."], "caution": "Some of these results are doubtful; see the notes after them.", "structure": {"cell": {"a": 9.659, "b": 5.708, "c": 7.728, "beta": 91.35}, "sites": [["Ba", "2a", 0, 0, 0], ["Bi", "2c", 0, 0, 0.5], ["Cr", "4i", 0.3354, 0, 0.2235], ["O", "4i", 0.1749, 0, 0.3031], ["O", "4i", 0.3191, 0, 0.014], ["O", "8j", 0.0779, 0.259, 0.7128]], "relaxed_in": "r²SCAN+U (U = 1 eV on Cr)", "starting_structure": "a calculated one from the Alexandria database"}, "values": {"magnetic_order": "ferromagnetic", "kind_of_order_is_decided_in_this_method": false, "net_moment_μB_per_formula_unit": 1.0, "magnetisation_T": 0.055, "site_moments_μB": {"Cr": 0.42}, "spin_polarisation_at_fermi_level_percent": 100, "whole_band_gap_of_the_insulating_spin_eV": 2.71, "with_spin_orbit": {"sizes_of_spin_moments_μB": {"Cr": 0.41}, "net_spin_moment_μB_per_formula_unit": 0.98}, "without_it_on_the_same_k_points": {"sizes_of_spin_moments_μB": {"Cr": 0.42}, "net_spin_moment_μB_per_formula_unit": 1.0}, "list_of_orders": [{"order": "parallel spins", "energy_meV_per_magnetic_atom": 0}, {"order": "spins opposed in all of the Cr–Cr pairs at 4.75 Å, none at 5.27 Å and none at 5.43 Å", "energy_meV_per_magnetic_atom": 3.1}, {"order": "spins opposed in 2/3 of the Cr–Cr pairs at 4.75 Å, all at 5.27 Å and half at 5.43 Å", "energy_meV_per_magnetic_atom": 13.1}, {"order": "spins opposed in 1/3 of the Cr–Cr pairs at 4.75 Å, all at 5.27 Å and half at 5.43 Å", "energy_meV_per_magnetic_atom": 14.4}]}, "ground_state": {"method": "r²SCAN+U", "program": "dft", "energy_above_hull_meV_per_atom": 122}, "notes_on_the_results": {"notes": ["By their coarse meshes of k-points, the list's energies can be several meV off.", "The crystal's relaxation began in space group P-3m1 with 12 atoms in the primitive cell, and didn't keep that symmetry.", "The magnetic order is undecided, since the lowest states are too close to rank with confidence. One of them has opposed spins and no net moment, and the values are for another.", "This is the lowest state found from 19 collinear starts. The list's distances and energies, per Cr, are from rougher runs with fewer k-points, on the structure relaxed from parallel spins. With the full k-points, and relaxed only where that promised a gain, the best other state lies 3.2 meV per Cr higher. The list leaves out further states, from +17.7 up.", "The electrons with a U may settle in several states, and this is the lowest that a search found in this cell. A run that starts from free atoms' orbitals, with high parallel spins, ends instead in another metallic state. That lies 2 meV per atom above the lowest state that a search of the orbitals finds, with both on a starting guess that a learned potential had relaxed and DFT hadn't.", "The ground state's Fermi level lies about 0.3 eV above a gap of about 1.9 eV, with 1 electron between them for every 12 atoms. It is a half-metal, with its gap in the minority spin.", "The crystal comes out as a metal with its U, which suits insulators: a U favours moments, and an order of charges or orbitals that would open a gap can be missed.", "Spin–orbit coupling takes the ground state's density of states at the Fermi level from 0.29 to 0.20 per eV per atom."]}}